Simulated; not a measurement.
{"formula": "TlGaBr4", "space_group": "P2_1/c", "property": "Bader charges", "method": {"name": "r²SCAN+rVV10, with Bader's analysis of the density", "program": "our DFT code", "known_error": "In our tests on over 100 crystals, our DFT code's and VASP's mean charges of an element differed by 0.01 e in the median, and by about 0.3 e at most, in perchlorates, where our DFT code's match a calculation with all the electrons."}, "notes": ["A Bader charge is not an oxidation state: in a salt it's usually smaller, and in an alloy it also counts how the atoms share the space.", "Our own script averages the atoms' charges, and gives any maximum of the density on a bond between two like atoms of a non-metal or metalloid to those atoms.", "The values leave out spin–orbit coupling.", "The remaining notes are on the crystal's structure and ground state.", "Without spin–orbit coupling, the gap in r²SCAN+rVV10 of a halide of Tl or Pb is typically about 10% too narrow.", "With spin–orbit coupling a gap in r²SCAN+rVV10 is usually too narrow, so it needn't be nearer the real one than the gap without."], "caution": "The crystal's structure or ground state is in some doubt; see the notes after the results.", "structure": {"cell": {"a": 12.265, "b": 10.747, "c": 12.535, "beta": 108.68}, "sites": [["Tl", "4e", 0.2012, 0.1386, 0.1239], ["Tl", "4e", 0.2924, 0.6492, 0.9808], ["Ga", "4e", 0.0179, 0.1423, 0.79], ["Ga", "4e", 0.4998, 0.578, 0.773], ["Br", "4e", -0.0003, 0.6232, 0.9003], ["Br", "4e", 0.0827, 0.5431, 0.3877], ["Br", "4e", 0.1516, 0.2023, 0.3758], ["Br", "4e", 0.1644, 0.685, 0.6957], ["Br", "4e", 0.3043, 0.0483, 0.6976], ["Br", "4e", 0.3964, 0.5747, 0.5806], ["Br", "4e", 0.4251, 0.0803, 0.3613], ["Br", "4e", 0.4792, 0.737, 0.3609]], "relaxed_in": "r²SCAN+rVV10", "starting_structure": "a calculated one from the Materials Project"}, "values": {"mean_charges_e": {"Tl": 0.73, "Ga": 1.4, "Br": -0.53}, "mean_basin_volumes_Å3": {"Tl": 32.0, "Ga": 12.2, "Br": 37.4}}, "ground_state": {"method": "r²SCAN+rVV10", "program": "our DFT code", "energy_above_hull_meV_per_atom": 0, "magnetic_order": "none"}, "notes_on_the_results": {"notes": ["The remaining notes are on the crystal's structure and ground state.", "The ground state's band edges weren't searched for again with spin–orbit coupling, so its gap with that may be too wide."]}, "run_times": {"this_property": ["Our DFT code, r²SCAN+rVV10 single point with Bader charges (48 atoms, 24 k-points): 49 s on 16 vCPUs (AMD EPYC)."]}}